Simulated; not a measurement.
{"formula": "Mg2PdIn", "space_group": "P4/mmm", "property": "surface energy and work function", "of": {"face": "(1 0 2)", "termination": "Mg, with PdIn at 0.21 Å beneath it as cut"}, "method": {"name": "r²SCAN on a slab", "program": "dft", "known_error": "In our r²SCAN tests, work functions were 0.2 eV too low on average and up to 0.7 (37 faces of 16 crystals), and five elements' mean surface energies within 21% of measurement; compounds' are untested."}, "notes": ["The surface stress is rough: in our test on one face of a metal, it went from 0.8 to 1.9 N/m with the mesh and the thickness.", "The slab is bare and stoichiometric. A learned potential (PET-OMat) chose its cut and starting positions, from which r²SCAN relaxed it, with its middle held. A reconstruction may have been missed, and no other thickness was tried."], "structure": {"cell": {"a": 3.169, "c": 7.564}, "sites": [["Mg", "2g", 0, 0, 0.2069], ["Pd", "1c", 0.5, 0.5, 0], ["In", "1d", 0.5, 0.5, 0.5]], "relaxed_in": "r²SCAN", "starting_structure": "a calculated one from the Alexandria database", "slab": {"atoms": 28, "thickness_A": 17.0, "surface_cell": {"a": 3.17, "b": 9.87, "gamma": 90.0}}}, "values": {"surface_energy_J_per_m2": 0.83, "work_function_eV": 4.0, "tensile_surface_stress_averaged_over_directions_N_per_m": 1.7, "outer_atoms_move_out_from_slab_middle_A": {"Mg": 0.15}}, "ground_state": {"method": "r²SCAN", "program": "dft", "energy_above_hull_meV_per_atom": 0, "magnetic_order": "none"}, "notes_on_the_results": {"notes": ["The cut breaks 12.8 Mg–In (3.15 Å), 12.8 Mg–Pd (2.73 Å), 9.6 Mg–Mg (3.13 to 3.17 Å), 3.2 In–In (3.17 Å) and 3.2 Pd–Pd (3.17 Å) bonds per nm², for the two new faces together."]}, "run_times": {"this_property": ["The learned potential PET-OMat, first guess at the structure, which DFT may not use (4 atoms): 9 s on 4 vCPUs (AMD EPYC).", "The learned potential PET-OMat, screening and relaxations of candidate slabs, 3 runs (at most 112 atoms): from 33 s (1 face) to 3.1 min (14 faces) on 16 vCPUs (AMD EPYC), summing to 4.6 min.", "r²SCAN relaxation in a fixed cell (8 atoms, 144 k-points, cell with vacuum, 4 steps): 27 s on 4 vCPUs (Intel Xeon).", "r²SCAN relaxation in a fixed cell, 3 runs (cell with vacuum): from 30 s (28 atoms, 48 k-points, 5 steps) to 87 s (40 atoms, 36 k-points, 5 steps) on 16 vCPUs, summing to 2.6 min.", "r²SCAN single point, 4 runs: from 29 s (4 atoms, 2,916 k-points) to 82 s (8 atoms, 1,512 k-points) on 4 vCPUs (Intel Xeon), summing to 3.4 min.", "r²SCAN single point, 3 runs (cell with vacuum): from 53 s to 2.6 min (both of those: 40 atoms, 72 k-points) on 16 vCPUs (Intel Xeon), summing to 4.6 min.", "Together these used 3.4 vCPU-hours.", "These runs were for 4 cuts of its faces together."]}}